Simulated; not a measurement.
{"material": "Hf0.5Zr0.5O2 with Ce on 3.12% of the cation sites, stress-free", "series": ["Hf0.5Zr0.5O2 with 1 X on cation sites, in a cell of 32 formula units, stress-free: the element X changes", "Fluorite oxides with 1 Ce on cation sites, in a cell of 32 formula units, stress-free: the host changes", "Hf0.5Zr0.5O2 with n Ce on cation sites, in a cell of 32 formula units, stress-free: the number n changes"], "method": "Plane-wave PAW DFT in our DFT code, with static nuclei, in a neutral periodic cell of 32 formula units, Zr16Hf15CeO64. Structures were searched with the learned potential PET-MAD, which also proposed the steps, and relaxed on r²SCAN+rVV10's forces at the k-point (¼, ¼, ¼). Values in r²SCAN, PBEsol and LDA are each relaxed again in that functional, on its own lattice, and HSE06's are single points on the r²SCAN+rVV10 structures. Energies, gaps and charges are taken on four k-points that include Γ, after a search for lower electronic states, which also tries spin in the main method, and in the others if the gap is narrow. A gap is between the last filled and the first empty level there, a defect's included. The smooth cutoff is centred at 570 eV, or 510 eV in HSE06. The cell's edges are free and its angles held. The polar phase's long axis is a, its polar and spacer layers alternate along b, and its polar axis is c. Space groups are those of the pure oxides. The starting state was tested for a plateau by relaxing its atoms further, towards 0.001 eV/Å, and then its cell if they moved, and any fall of over 0.5 meV per formula unit was kept. The reversed states and any minimum on a route weren't tested so. The cations are in one fixed quasi-random arrangement. Coordinations are Hoppe's effective ones, with their weighted bond lengths. The dopants' and vacancies' sites aren't searched again in the reversed state, so it can differ in energy. Uniform reversal is a climbing elastic band on which the rows of anions along c are held in step, as is the ions' net shift along a and b. The atoms are otherwise free. A barrier is its top over the starting state. That top wasn't tested for a second unstable direction, so a lower way may lie beside it. The polarisation is half the charge that a reversal moves along c, by Berry phases. Those phases, and the images' and the reversed state's energies, are at (¼, ¼, ¼). The steepest slope is the field along c at which the band's own path would run downhill throughout. Nothing is relaxed in a field, so it only estimates the intrinsic coercive field. Real films switch by nuclei and moving walls, at lower fields. The free path holds no atoms, and its barrier depends on the cell's size. It was searched with PET-MAD, on which its way between the saddles rests. The other methods have only the saddle that is highest in the main one.", "known_errors": ["The checks against measurements give mean differences, for r²SCAN+rVV10 unless another method is named. Our marks were set beforehand. A value's is in brackets, and changes between compositions or stresses have to be within 50% of their size, with 80% going the right way.", "The polarisation by the tetragonal route, against spontaneous ones inferred from Y-doped HfO2 films: 12% off on 3 values (mark 20%). This met our marks.", "That polarisation, against √3 times the remanent one of (111) HfO2 films with Ce, Y or Zr: 2.1 times as large on 5 values (mark 20%); the changes are 46% off; 2 of 2 go the right way. This missed our marks. A remanent value counts only the part of a film that is polar and switches.", "The steepest slope of a uniform reversal's energy against its polarisation, on the route where it's least, against the coercive fields along c of (111) HfO2 films with Ce, Y or Zr: 7.7 times as large on 5 values (mark 50%). This missed our marks. Films switch by nuclei and moving walls.", "Barriers have no measured values. Other dopants weren't checked, nor the effects of vacancies or strain.", "VASP's r²SCAN+rVV10 differs by 4% on 22 barriers (of 74 meV per formula unit on average).", "In undoped crystals, on 24 barriers (of 106 meV per formula unit on average), the differences from the RPA are 5% for r²SCAN+rVV10, 7% for r²SCAN, 5% for PBEsol, 9% for LDA and 12% for HSE06.", "The free path is searched twice, the second time harder, and the lower sound one is kept. ", "Our DFT code warns that the Berry phases' mesh is coarse, but 2×2×4 k-points changed 15 polarisations by 0.3% at most.", "Another quasi-random arrangement of the dopants changed 48 uniform barriers by 11% on average, and 37 meV per formula unit at most."], "starting_state": {"r²SCAN+rVV10": {"a_b_c_A": [5.261, 5.054, 5.078], "volume_per_cation_site_A3": 33.75, "by_element": {"Ce": {"coordination": 6.7, "bond_A": 2.259, "bader_charge_e": 2.41}, "Hf": {"coordination": 6.8, "bond_A": 2.135, "bader_charge_e": 2.73}, "Zr": {"coordination": 6.8, "bond_A": 2.146, "bader_charge_e": 2.69}, "O": {"coordination": 3.4, "bond_A": 2.142, "bader_charge_e": -1.35}}, "mean_anion_shifts_from_fluorite_A": {"tetragonal_along_a": 0.353, "polar_along_c": 0.284, "antipolar_along_c": 0.281}}, "gap_eV": {"r²SCAN+rVV10": 2.42, "HSE06": 4.05}}, "uniform_reversal": {"by the tetragonal structure": {"motion": "The threefold oxygens go back through their fluorite sites, and the same layers end polar.", "barrier_meV_per_formula_unit": {"r²SCAN+rVV10": 55.3, "r²SCAN": 54.6, "PBEsol": 51.9, "LDA": 48.8, "HSE06": 53.0}, "polarisation_uC_per_cm2": {"r²SCAN+rVV10": 52.7, "r²SCAN": 50.7, "PBEsol": 53.1, "LDA": 55.2}, "steepest_slope_as_a_field_there_and_back_MV_per_cm": {"r²SCAN+rVV10": [13.4, 13.6], "r²SCAN": [12.9, 13.1], "PBEsol": [12.8, 12.9], "LDA": [12.9, 13.1]}, "reversed_state's_energy_meV_per_formula_unit": {"r²SCAN+rVV10": 0.1, "r²SCAN": 0.2, "PBEsol": 0.2, "LDA": 0.1}, "r²SCAN+rVV10": {"tetragonal_minimum": "yes", "anions'_mean_travel_against_the_cations_A": 0.567, "effective_charge_of_an_anion_over_that_travel_e": -1.96, "images": {"charge_switched_uC_per_cm2": [0.0, 7.2, 14.0, 21.5, 31.7, 39.5, 52.9, 66.4, 74.3, 84.2, 91.4, 98.2, 105.3], "energy_meV_per_formula_unit": [0.0, 25.0, 44.5, 54.7, 51.6, 46.3, 51.9, 55.2, 44.9, 25.7, 7.9, 0.1], "largest_force_left_eV_per_A": 0.03}}, "top": {"r²SCAN+rVV10": {"a_b_c_A": [5.227, 5.081, 5.088], "volume_per_cation_site_A3": 33.79, "by_element": {"Ce": {"coordination": 7.3, "bond_A": 2.283, "bader_charge_e": 2.42}, "Hf": {"coordination": 6.3, "bond_A": 2.124, "bader_charge_e": 2.73}, "Zr": {"coordination": 6.4, "bond_A": 2.141}, "O": {"coordination": 3.2, "bond_A": 2.137, "bader_charge_e": -1.35}}, "mean_anion_shifts_from_fluorite_A": {"tetragonal_along_a": 0.293, "polar_along_c": -0.107, "antipolar_along_c": -0.073}}, "gap_eV": {"r²SCAN+rVV10": 2.67, "HSE06": 4.23}}}, "with the layers changing roles": {"motion": "The spacer layers turn polar as the polar ones turn into spacers. Halfway is the Pbcn structure, or the tetragonal one where the antipolar shift vanishes.", "barrier_meV_per_formula_unit": {"r²SCAN+rVV10": 93.5, "r²SCAN": 65.3, "PBEsol": 92.7, "HSE06": 50.0}, "HSE06_along_the_band": {"about": "The r²SCAN+rVV10 top is image 8, where the start is 0. HSE06 was run on each inner image whose r²SCAN+rVV10 energy over the start is positive and exceeds 80% of HSE06's at that top, and its highest counts as its top. Its own path wasn't relaxed.", "energy_by_image_meV_per_formula_unit": {"2": 32.5, "3": 49.5, "4": 44.1, "5": 30.6, "6": 20.6, "7": 31.0, "8": 44.9, "9": 50.0, "10": 32.8}}, "another_way": "In r²SCAN+rVV10 this band keeps an antipolar shift halfway, as the Pbcn structure does. A second band to the same state, begun by the tetragonal structure, has a barrier of 54.8 meV per formula unit. So this route's other values aren't for the lowest way to that state.", "polarisation_uC_per_cm2": {"r²SCAN+rVV10": 52.7, "r²SCAN": 50.7, "PBEsol": 53.1, "LDA": 55.2}, "steepest_slope_as_a_field_there_and_back_MV_per_cm": {"r²SCAN+rVV10": [16.3, 16.5], "r²SCAN": [13.2, 12.9], "PBEsol": [16.0, 16.1]}, "reversed_state's_energy_meV_per_formula_unit": {"r²SCAN+rVV10": -0.5, "r²SCAN": -0.5, "PBEsol": -0.4, "LDA": -0.5}, "no_field": "In LDA the band takes another way, or is too irregular for one.", "antipolar_shift_near_halfway_A": {"r²SCAN+rVV10": 0.38, "r²SCAN": 0.39, "PBEsol": 0.37, "LDA": 0.01}, "r²SCAN+rVV10": {"anions'_mean_travel_against_the_cations_A": 0.568, "effective_charge_of_an_anion_over_that_travel_e": -1.96, "images": {"charge_switched_uC_per_cm2": [0.0, 10.7, 22.2, 33.0, 43.3, 48.8, 52.7, 56.6, 62.2, 72.4, 83.1, 94.7, 105.5], "energy_meV_per_formula_unit": [0.0, 14.5, 51.5, 82.6, 93.1, 90.5, 88.3, 90.7, 93.6, 83.2, 51.9, 14.3, -0.5], "largest_force_left_eV_per_A": 0.04}}, "top": {"r²SCAN+rVV10": {"a_b_c_A": [5.558, 5.029, 5.158], "volume_per_cation_site_A3": 36.04, "by_element": {"Ce": {"coordination": 6.1, "bond_A": 2.243, "bader_charge_e": 2.43}, "Hf": {"coordination": 5.8, "bond_A": 2.084, "bader_charge_e": 2.74}, "Zr": {"bond_A": 2.098}, "O": {"coordination": 2.9, "bond_A": 2.094, "bader_charge_e": -1.35}}, "mean_anion_shifts_from_fluorite_A": {"tetragonal_along_a": 0.492, "polar_along_c": -0.059, "antipolar_along_c": 0.314}}, "gap_eV": {"r²SCAN+rVV10": 2.56, "HSE06": 4.23}}}, "across the cation planes": {"motion": "The threefold oxygens go on through a plane of cations, by the Pbcm structure. That moves charge the opposite way to the other two routes.", "barrier_meV_per_formula_unit": {"r²SCAN+rVV10": 146.1, "r²SCAN": 159.5, "PBEsol": 150.6, "LDA": 146.8, "HSE06": 179.3}, "polarisation_uC_per_cm2": {"r²SCAN+rVV10": 67.7, "r²SCAN": 69.2, "PBEsol": 67.7, "LDA": 67.6}, "steepest_slope_as_a_field_there_and_back_MV_per_cm": {"r²SCAN+rVV10": [15.1, 15.1], "r²SCAN": [16.0, 16.0], "PBEsol": [15.7, 15.7], "LDA": [15.8, 15.7]}, "reversed_state's_energy_meV_per_formula_unit": {"r²SCAN+rVV10": 0.0, "r²SCAN": 0.0, "PBEsol": 0.0, "LDA": 0.0}, "r²SCAN+rVV10": {"anions'_mean_travel_against_the_cations_A": 0.701, "effective_charge_of_an_anion_over_that_travel_e": -2.04, "images": {"charge_switched_uC_per_cm2": [0.0, 8.2, 19.0, 33.5, 50.1, 67.7, 85.3, 102.0, 116.4, 127.2, 135.5], "energy_meV_per_formula_unit": [0.0, 9.0, 37.3, 83.2, 127.6, 145.9, 127.6, 83.3, 37.4, 9.0, 0.0], "largest_force_left_eV_per_A": 0.04}}, "top": {"r²SCAN+rVV10": {"a_b_c_A": [5.291, 5.007, 4.969], "volume_per_cation_site_A3": 32.91, "by_element": {"Ce": {"coordination": 6.5, "bond_A": 2.261, "bader_charge_e": 2.4}, "Hf": {"coordination": 6.1, "bond_A": 2.114, "bader_charge_e": 2.72}, "Zr": {"coordination": 6.1, "bond_A": 2.127, "bader_charge_e": 2.68}, "O": {"coordination": 3.0, "bond_A": 2.11, "bader_charge_e": -1.34}}, "mean_anion_shifts_from_fluorite_A": {"tetragonal_along_a": 0.371, "polar_along_c": 0.621, "antipolar_along_c": 0.621}}, "gap_eV": {"r²SCAN+rVV10": 2.49, "HSE06": 4.03}}}}, "easiest_uniform_route": {"r²SCAN+rVV10": "with the layers changing roles or by the tetragonal structure (within 2 meV)", "note": "r²SCAN+rVV10 counts the second band with the layers changing roles. The other methods have only the first bands."}, "lowest_free_path_found": {"search": "PET-MAD relaxed 14 paths, towards 3 reversed states. The one that was kept, by its r²SCAN+rVV10 top, began as the route by the tetragonal structure, taken as a moving front. It has 2 high summits in PET-MAD, of which r²SCAN+rVV10 refined 2. No path began from the second, lower band with the layers changing roles, which might have led to a lower one.", "barrier_meV_per_formula_unit": {"r²SCAN+rVV10": 54.1, "r²SCAN": 53.9, "PBEsol": 50.6, "LDA": 46.0, "HSE06": 51.9}, "note": "Its rows of oxygen are in step at its top, as at a saddle of uniform reversal, though a single atom can lead the motion there.", "r²SCAN+rVV10": {"barrier_eV_per_cell": 1.73, "rows_of_oxygen_at_the_top": {"under a fifth of the way": 0, "on their way": 8, "over four fifths of the way": 0}}, "top": {"r²SCAN+rVV10": {"a_b_c_A": [5.226, 5.081, 5.088], "volume_per_cation_site_A3": 33.78, "by_element": {"Ce": {"coordination": 7.4, "bond_A": 2.286, "bader_charge_e": 2.42}, "Hf": {"coordination": 6.4, "bond_A": 2.127, "bader_charge_e": 2.74}, "Zr": {"coordination": 6.4, "bond_A": 2.142, "bader_charge_e": 2.69}, "O": {"coordination": 3.2, "bond_A": 2.138, "bader_charge_e": -1.35}}, "mean_anion_shifts_from_fluorite_A": {"tetragonal_along_a": 0.292, "polar_along_c": -0.105, "antipolar_along_c": -0.072}}, "gap_eV": {"r²SCAN+rVV10": 2.62, "HSE06": 4.16}}}, "changes": {"from": "Hf0.5Zr0.5O2, stress-free", "the barrier to uniform reversal by the tetragonal structure, in meV per formula unit": {"r²SCAN+rVV10": -6.9, "r²SCAN": -6.5, "PBEsol": -7.3, "LDA": -8.1, "HSE06": -6.4, "methods_agree_on_the_sign": "yes"}, "the barrier to uniform reversal with the layers changing roles, in meV per formula unit": {"r²SCAN+rVV10": -4.8, "r²SCAN": -4.8, "PBEsol": -4.6, "HSE06": -4.3, "methods_agree_on_the_sign": "yes among these, but there is no value in LDA"}, "the barrier to uniform reversal across the cation planes, in meV per formula unit": {"r²SCAN+rVV10": -2.1, "r²SCAN": -2.3, "PBEsol": -1.8, "LDA": -1.5, "HSE06": -2.2, "methods_agree_on_the_sign": "too close to tell"}, "the barrier on the lowest free path found, in meV per formula unit": {"methods_agree_on_the_sign": "yes", "note": "The two paths lead to different reversed states, by different routes, which the methods can rank differently. The two paths differ in kind, as only one has its rows in step at its top."}, "the polarisation that reverses by the tetragonal structure, in μC/cm²": {"r²SCAN+rVV10": -1.1, "r²SCAN": -1.3, "PBEsol": -1.4, "LDA": -1.5, "methods_agree_on_the_sign": "yes"}, "the polarisation that reverses across the cation planes, in μC/cm²": {"r²SCAN+rVV10": 0.4, "r²SCAN": 0.7, "PBEsol": 0.7, "LDA": 0.9, "methods_agree_on_the_sign": "yes"}}, "r²SCAN+rVV10_structure_at_the_top_by_the_tetragonal_structure": {"cell_A": [[10.455, 0.0, 0.0], [0.0, 10.162, 0.0], [0.0, 0.0, 10.176]], "fractional_positions": {"Ce": "0.9977 0.0014 0.0212", "Hf": "0.9936 0.0036 0.5255; 0.0033 0.2527 0.7721; 0.9943 0.5031 0.5260; 0.0065 0.7460 0.2779; 0.2450 0.2472 0.5257; 0.2437 0.7478 0.5270; 0.5067 0.2475 0.2770; 0.5075 0.2483 0.7764; 0.4943 0.5026 0.0272; 0.4941 0.5034 0.5271; 0.5068 0.7470 0.2776; 0.7523 0.0025 0.7745; 0.7430 0.2474 0.0283; 0.7455 0.2476 0.5267; 0.7414 0.7467 0.0253", "Zr": "0.0076 0.2492 0.2761; 0.9959 0.5035 0.0247; 0.0042 0.7466 0.7731; 0.2555 0.0015 0.2761; 0.2560 0.0056 0.7747; 0.2486 0.2524 0.0234; 0.2563 0.5035 0.2764; 0.2556 0.5027 0.7745; 0.2469 0.7491 0.0257; 0.4954 0.0018 0.0261; 0.4941 0.0034 0.5256; 0.5043 0.7488 0.7763; 0.7558 0.0030 0.2771; 0.7562 0.5016 0.2750; 0.7538 0.5015 0.7763; 0.7447 0.7477 0.5252", "O": "0.1515 0.1242 0.1486; 0.1021 0.1171 0.3962; 0.1476 0.1158 0.6416; 0.1100 0.1300 0.8885; 0.0916 0.3658 0.1347; 0.1628 0.3633 0.3843; 0.0923 0.3641 0.6323; 0.1572 0.3722 0.8863; 0.1498 0.6170 0.1457; 0.1024 0.6168 0.3975; 0.1464 0.6169 0.6454; 0.1023 0.6237 0.8966; 0.1001 0.8607 0.1436; 0.1611 0.8631 0.3867; 0.0893 0.8624 0.6321; 0.1541 0.8705 0.8866; 0.3999 0.1345 0.1487; 0.3532 0.1336 0.3991; 0.3976 0.1333 0.6495; 0.3557 0.1308 0.8987; 0.3425 0.3907 0.1318; 0.4136 0.3884 0.3817; 0.3418 0.3867 0.6312; 0.4092 0.3833 0.8847; 0.3997 0.6345 0.1479; 0.3529 0.6342 0.3989; 0.3967 0.6325 0.6474; 0.3527 0.6287 0.8989; 0.3422 0.8899 0.1309; 0.4111 0.8879 0.3805; 0.3402 0.8865 0.6318; 0.4044 0.8834 0.8838; 0.6464 0.1156 0.1455; 0.6030 0.1170 0.3960; 0.6474 0.1204 0.6464; 0.6031 0.1179 0.8949; 0.5906 0.3621 0.1332; 0.6630 0.3600 0.3823; 0.5919 0.3657 0.6343; 0.6588 0.3631 0.8845; 0.6476 0.6159 0.1460; 0.6021 0.6154 0.3966; 0.6463 0.6188 0.6466; 0.6010 0.6181 0.8978; 0.5898 0.8603 0.1334; 0.6589 0.8615 0.3826; 0.5910 0.8668 0.6360; 0.6548 0.8663 0.8861; 0.8896 0.1388 0.1538; 0.8525 0.1291 0.4037; 0.8985 0.1326 0.6493; 0.8498 0.1356 0.8947; 0.8400 0.3894 0.1290; 0.9118 0.3867 0.3835; 0.8428 0.3855 0.6325; 0.9098 0.3885 0.8800; 0.8995 0.6330 0.1490; 0.8536 0.6308 0.3989; 0.8965 0.6312 0.6474; 0.8499 0.6307 0.8996; 0.8387 0.8818 0.1346; 0.9118 0.8864 0.3805; 0.8377 0.8917 0.6260; 0.8978 0.8820 0.8721"}}, "notes_on_the_results": {"doubts": ["In LDA the band with the layers changing roles settled on another way than in r²SCAN+rVV10, so its top (48.2 meV per formula unit) isn't counted as this route's barrier."]}, "run_times": ["tighter r²SCAN+rVV10 relaxations of the phases in our DFT code, 5 runs (96 atoms): 82 to 148 s each on 8 vCPUs (AMD EPYC).", "one route's r²SCAN+rVV10 relaxations and elastic bands in our DFT code, with starts and steps from PET-MAD, 3 runs (96 atoms): 846 to 1,022 s each on 4 vCPUs (AMD EPYC).", "a search for paths with PET-MAD, and its r²SCAN+rVV10 saddles in our DFT code (96 atoms): 965 s on 8 vCPUs (AMD EPYC).", "a search for paths with PET-MAD, and its r²SCAN+rVV10 saddles in our DFT code (96 atoms): 1,403 s on 16 vCPUs (AMD EPYC).", "r²SCAN+rVV10 single points in our DFT code, with a search for lower electronic states and Bader charges (96 atoms): 1,860 s on 8 vCPUs (AMD EPYC).", "the phases, bands and saddle relaxed again in r²SCAN, in our DFT code, with steps from PET-MAD (96 atoms): 2,315 s on 4 vCPUs (AMD EPYC).", "tighter r²SCAN relaxations of the phases in our DFT code (96 atoms): 604 s on 8 vCPUs (Intel Xeon).", "r²SCAN single points in our DFT code, with a search for lower electronic states (96 atoms): 853 s on 8 vCPUs (AMD EPYC).", "the phases, bands and saddle relaxed again in PBEsol, in our DFT code, with steps from PET-MAD (96 atoms): 1,787 s on 4 vCPUs (AMD EPYC).", "tighter PBEsol relaxations of the phases in our DFT code (96 atoms): 528 s on 8 vCPUs (Intel Xeon).", "PBEsol single points in our DFT code, with a search for lower electronic states (96 atoms): 385 s on 8 vCPUs (AMD EPYC).", "the phases, bands and saddle relaxed again in LDA, in our DFT code, with steps from PET-MAD (96 atoms): 3,149 s on 4 vCPUs (AMD EPYC).", "tighter LDA relaxations of the phases in our DFT code (96 atoms): 356 s on 8 vCPUs (Intel Xeon).", "LDA single points in our DFT code, with a search for lower electronic states (96 atoms): 384 s on 8 vCPUs (AMD EPYC).", "HSE06 single points in our DFT code, with a search for lower electronic states (96 atoms): 137 s on one H200.", "r²SCAN+rVV10 single points in our DFT code, with a search for lower electronic states and Berry phases (96 atoms): 1,654 s on 8 vCPUs (AMD EPYC).", "r²SCAN single points in our DFT code, with a search for lower electronic states and Berry phases (96 atoms): 859 s on 16 vCPUs (AMD EPYC).", "PBEsol single points in our DFT code, with a search for lower electronic states and Berry phases (96 atoms): 971 s on 8 vCPUs (AMD EPYC).", "LDA single points in our DFT code, with a search for lower electronic states and Berry phases (96 atoms): 559 s on 16 vCPUs (AMD EPYC).", "one route's r²SCAN+rVV10 relaxations and elastic bands in our DFT code, with starts and steps from PET-MAD (96 atoms): 596 s on 8 vCPUs (AMD EPYC).", "r²SCAN+rVV10 single points in our DFT code, with a search for lower electronic states (96 atoms): 90 s on 16 vCPUs (AMD EPYC).", "HSE06 single points in our DFT code, with a search for lower electronic states (96 atoms): 113 s on one H100."]}